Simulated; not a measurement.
{"formula": "Ba3ZrTa4O15", "space_group": "P4/mbm", "property": "refractive index and optical absorption", "method": {"name": "r²SCAN by independent particles, moved to HSE06's gap, without excitons, local fields, phonons or spin–orbit coupling", "program": "dft", "known_error": "In our tests on 54 crystals with direct gaps over 1.2 eV, it missed the refractive index measured below the gap by 3% on average, while Abbe numbers were about a quarter too high, and absorption near the edge was often only half the measured."}, "notes": ["The onsets share the error of HSE06's gap. In our tests on 25 oxides of early transition metals to which it gave 2 to 4 eV, HSE06 missed the measured gap, mostly an edge of absorption, by 0.4 eV on average, and was usually too wide.", "Coordinates of k are in the reciprocal axes of the conventional cell.", "The remaining notes are on the crystal's structure and ground state.", "The gap in r²SCAN is typically 20 to 30% too narrow, by our tests."], "values": {"refractive_index_at_long_wavelengths": 2.09, "electronic_permittivity": 4.35, "refractive_index_at_589_nm": 2.14, "refractive_index_at_589_nm_by_polarisation": {"across c": 2.12, "along c": 2.17}, "birefringence_at_long_wavelengths": 0.037, "birefringence_at_589_nm": 0.045, "abbe_number": 29, "onset_of_direct_absorption_at_1_per_μm_eV": 4.47, "onset_above_band_gap_eV": 0.65, "onset_of_direct_absorption_at_10_per_μm_eV": 5.03, "direct_absorption_at_589_nm_per_μm": 0, "efficiency_of_an_ideal_solar_cell_0.5_μm_thick_by_direct_absorption_percent": 0.0}, "structure": {"cell": {"a": 12.717, "c": 3.997}, "sites": [["Ba", "2a", 0, 0, 0], ["Ba", "4g", 0.1702, 0.6702, 0], ["Zr", "2c", 0, 0.5, 0.5], ["Ta", "8j", 0.0747, 0.2135, 0.5], ["O", "2d", 0, 0.5, 0], ["O", "4h", 0.2832, 0.7832, 0.5], ["O", "8i", 0.0822, 0.2044, 0], ["O", "8j", 0.0105, 0.6646, 0.5], ["O", "8j", 0.0659, 0.8617, 0.5]], "relaxed_in": "r²SCAN", "starting_structure": "a calculated one from the Materials Project"}, "ground_state": {"method": "r²SCAN", "program": "dft", "energy_above_hull_meV_per_atom": 21, "magnetic_order": "none"}, "notes_on_the_results": {"notes": ["Every transition is moved up by 1.07 eV, which makes the least direct gap 3.83 eV, as in HSE06. That is also its band gap, to within 0.02 eV.", "The transition across r²SCAN's least direct gap, at a point near k = (0.17, 0.17, 0), is forbidden or nearly so: its Kane energy 2|p|²/m is under 0.01 eV. The first transition at that point whose mean Kane energy is 1 eV or more lies 1.06 eV higher.", "Direct absorption that is under 1 per μm, but can still matter in a thick piece, begins at the least direct gap of 3.83 eV.", "Some polarisation reaches 1 per μm at 4.42 eV, and at 4.81 eV all of them do, a spread of 0.38 eV. By axis, it is first reached at 4.81 eV across c and 4.42 eV along c.", "Up to 11 eV, the mean ε₂, smoothed by 0.1 eV, has peaks of 5.2 at 6.1 eV and 6.3 at 7.2 eV.", "The remaining notes are on the crystal's structure and ground state.", "The crystal's relaxation began in space group P4bm with 46 atoms in the primitive cell, and ended within 0.03 Å of the higher symmetry of space group P4/mbm."]}, "run_times": {"this_property": ["HSE06 single point with band energies (46 atoms, 20 k-points, bands at 5 k-points): 84 s on 32 vCPUs (AMD EPYC).", "r²SCAN single point with independent-particle optics (46 atoms, 32 k-points, 402 bands, k·p interpolation between the k-points): 4.8 min on 4 vCPUs (AMD EPYC).", "r²SCAN single point with independent-particle optics (46 atoms, 32 k-points, 1 k-point for the optics, 152 empty bands): 41 s on 16 vCPUs (AMD EPYC).", "Together these used 75 vCPU-minutes."]}}